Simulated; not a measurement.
{"formula": "HfS2", "space_group": "Fd-3m", "property": "point defect", "of": {"defect": "Eu on Hf's site"}, "method": {"name": "HSE06 supercell at one k-point, with the atoms held where r²SCAN left them after a search in PBEsol, and corrected for its size", "program": "VASP 6.6.1, with our DFT code for the band gap and the permittivities, and pydefect 0.10.1 for the correction", "known_error": "Levels of a 4f shell weren't checked against measurement, but in r²SCAN Eu's lay 1.1 and 2.9 eV nearer the valence band, in two crystals, than an empirical model of spectra puts them."}, "notes": ["Each charge's spin was set by Hund's rule."], "caution": "Some of these results are doubtful; see the notes after them.", "values": {"stable_charges": null, "transition_levels": null}, "structure": {"origin_choice": 2, "cell": {"a": 10.359}, "sites": [["Hf", "16c", 0, 0, 0], ["S", "32e", 0.246, 0.246, 0.246]], "relaxed_in": "r²SCAN", "starting_structure": "a calculated one from the Alexandria database"}, "ground_state": {"method": "r²SCAN", "program": "our DFT code", "energy_above_hull_meV_per_atom": 9, "magnetic_order": "none"}, "notes_on_the_results": {"notes": ["Charges from +1 to −3 were calculated, in a supercell of 48 atoms whose images lie 10.4 Å apart. There, at one mean-value k-point, away from Γ, VASP relaxed 14 defect structures with PBEsol, and then, with r²SCAN, the best at each charge that the defect held. A relaxation stops, often at its first step in the second functional, once it is predicted to gain under 4 meV more in the first or 8 meV in the second, and that gain is counted. One that runs out of steps may have up to 50 meV left. The size correction (after Kumagai and Oba) uses a static permittivity of 34.", "VASP then ran HSE06 on five of the defect's structures and on the perfect cell, with the atoms held. Those are the states that were stable in r²SCAN or might become so, with any other spin that lay lowest in PBEsol but that neither of the two could hold, and the hybrid hasn't tested any other charge. The valence-band top is the perfect cell's highest level, moved by r²SCAN's step from its k-point to the true top, and the gap of 1.4 eV is HSE06's by our DFT code. These values leave out spin–orbit coupling, which narrows the ground state's gap by 0.05 eV.", "Its levels in HSE06 aren't settled, since not every run finished soundly.", "Counting from the valence-band top, the study from r²SCAN's energies, in the same gap, has (0/−1) at 0.38 eV; (−1/−2) at 1.30 eV.", "These further numbers aren't settled. A state at a charge of +1 isn't counted, since some of the charge is in a band. If it is counted, then by HSE06's own states, at +1 and −2, (+1/−2) lies 0.57 eV above the valence-band top. The energy of so spread a hole depends on the cell. At its one k-point, the perfect crystal's highest filled level lies 0.12 eV below the valence-band top, and the hole gains up to 0.12 eV by exchange with itself.", "The remaining notes are on the crystal's structure and ground state.", "The crystal lies 9 meV per atom above another structure of this formula, one from the Materials Project in space group P-3m1.", "At its size, the gap in r²SCAN is typically 20 to 40% too narrow, by our tests, and can be under half the real one."]}, "run_times": {"this_property": ["Our DFT code, HSE06 single point (12 atoms, 4×4×4 k-mesh): 33 s on 16 vCPUs (AMD EPYC).", "Our DFT code, r²SCAN single point with band energies (12 atoms, 4×4×4 k-mesh, bands at 4 k-points): 11 s on 4 vCPUs (AMD EPYC).", "Our DFT code, r²SCAN DFPT Γ-point phonons, permittivity and Born charges with their ground state (12 atoms, 5×5×5 k-mesh, further k-points of its own for the field's response): 56 s on 16 vCPUs (AMD EPYC).", "pydefect, finite-size charge corrections, 19 runs: 2 to 3 s each on 4 vCPUs, summing to 44 s.", "Its runs, timed or not, include those on the perfect crystal, and the semilocal search for the defect's structures."]}}